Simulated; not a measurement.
{"formula": "ZrRhPt6", "space_group": "P4/mmm", "property": "magnetocrystalline anisotropy and orbital moments", "method": {"name": "r²SCAN with spin–orbit coupling, in the projected form, by second variation, summed by tetrahedra", "program": "dft", "known_error": "On 20 ferromagnetic metals in our tests, given their measured structures and orders, it had the measured easy direction for 16 and the anisotropy constant within a factor of two for 10, but another order can reverse its sign. r²SCAN has no unique form for spins that can tilt. On 60 random magnets with small cells, in the DFT code but with smearing, older PAW data and coarser k-meshes, the spin–orbit part in its multicollinear form, which we trust less, differed from the projected form's by a median of 21%, and had the other sign for 6. In the projected form, second variation came within 10% of self-consistent runs for 56 of the 58 of those that had both."}, "notes": ["With so heavy an element, second variation can be a third off a self-consistent result.", "The anisotropy is for 0 K, and includes the dipolar energy. We haven't tested the orbital moments against measurements.", "An element's sites are numbered as they come in the structure.", "The remaining notes are on the crystal's structure and ground state.", "The magnetic orders were compared without spin–orbit coupling, which is strong on Rh, and can change which is lowest.", "r²SCAN can give a metal moments that are too large, or that the real one lacks, and can choose the wrong order."], "values": {"anisotropy_constant_MJ_per_m3": 1.84, "anisotropy_energy_meV_per_magnetic_atom": 1.4, "easy_axis": "c", "direction_is_clear_of_the_k_point_error": true, "spin_magnetisation_T": 0.18, "orbital_moments_μB": {"spins along c": {"Zr": -0.005, "Rh": 0.054, "Pt1": 0.03, "Pt2": 0.046}, "spins along a": {"Zr": -0.006, "Rh": 0.104, "Pt1": 0.043, "Pt2": 0.044}}}, "structure": {"cell": {"a": 5.604, "c": 3.993}, "sites": [["Zr", "1a", 0, 0, 0], ["Rh", "1c", 0.5, 0.5, 0], ["Pt", "2f", 0, 0.5, 0], ["Pt", "4k", 0.2527, 0.2527, 0.5]], "relaxed_in": "r²SCAN", "starting_structure": "a calculated one from the Alexandria database"}, "ground_state": {"method": "r²SCAN", "program": "dft", "energy_above_hull_meV_per_atom": 58, "magnetic_order": "ferromagnetic"}, "notes_on_the_results": {"notes": ["Spin–orbit coupling is added to the collinear state by second variation. In r²SCAN the spin moments within atomic spheres are Rh 0.97, Pt1 0.17, Pt2 0.19 μB.", "The easy axis is c. Spins at right angles to it, along a, cost 1.44 meV per magnetic atom more, so K = 1.84 MJ/m³, to within about 0.27 from the k-points and how they are summed.", "In meV per magnetic atom, the energy along a less that along c is made of +1.01 from spin–orbit coupling in second variation with smearing, +0.43 from removing the smearing and +0.00 from the dipolar fields between the atoms (without a sample's shape). Half the change in each element's spin–orbit energy is Zr −0.02, Rh −0.96, Pt +2.09. That splits what two elements cause together equally between them, and would add up to the first part if second order were exact.", "Orbital moments are means over a site's atoms, projected on orthogonalised (Löwdin) atomic orbitals, in second variation, and positive where parallel to the atom's spin.", "The anisotropy field 2|K|/M would be 25.3 T and the hardness 8.31, but no field, magnetic hardness or energy product is given as a value where μ₀M is under 0.2 T.", "The dipolar part is summed over the spin density of the run without spin–orbit coupling. It leaves out each atom's field on itself, taking an atom to be all the points that lie nearest to it.", "In its projected form, r²SCAN sees the spin density only along the direction that is being tested, so a tilt of the spins away from that direction has no exchange field.", "The finest k-mesh has 11,664 points. The directions' energies are summed on it by tetrahedra, which have no smearing but converge more slowly with the k-mesh. The density, the spin and orbital moments and the elements' shares have a Gaussian smearing of 0.1 eV. The PAW data and the cutoff, of 627 eV, are the defaults of the DFT code."]}, "run_times": {"this_property": ["r²SCAN single point (8 atoms, 432 k-points, spin-polarised): 40 s on 4 vCPUs (Intel Xeon).", "NumPy and SciPy, dipolar sum over the spin density: 5 s on 4 vCPUs (Intel Xeon).", "r²SCAN single point with force-theorem magnetic anisotropy, continued from the converged state, 2 runs (8 atoms, 432 k-points, spin-polarised): 6.5 min (3,456-point k-mesh for the non-self-consistent bands) and 14 min (11,664-point k-mesh for the non-self-consistent bands) on 4 vCPUs (Intel Xeon).", "Together these used 84 vCPU-minutes."]}}